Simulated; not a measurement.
{"formula": "HfNi4As2", "space_group": "P4_2/mnm", "property": "Bader charges", "method": {"name": "r²SCAN, with Bader's analysis of the density", "program": "our DFT code", "known_error": "In our tests on over 100 crystals, our DFT code's and VASP's mean charges of an element differed by 0.01 e in the median, and by about 0.3 e at most, in perchlorates, where our DFT code's match a calculation with all the electrons."}, "notes": ["A Bader charge is not an oxidation state: in a salt it's usually smaller, and in an alloy it also counts how the atoms share the space.", "Our own script averages the atoms' charges, and gives any maximum of the density on a bond between two like atoms of a non-metal or metalloid to those atoms.", "Electrons between the atoms, as in an electride, count as an atom's unless the density has a maximum there.", "The values leave out spin–orbit coupling."], "structure": {"cell": {"a": 7.003, "c": 3.716}, "sites": [["Hf", "2a", 0, 0, 0], ["Ni", "8i", 0.1564, 0.5899, 0], ["As", "4f", 0.2833, 0.2833, 0]], "relaxed_in": "r²SCAN", "starting_structure": "a calculated one from the Materials Project"}, "values": {"mean_charges_e": {"Hf": 1.76, "Ni": -0.07, "As": -0.74}, "mean_basin_volumes_Å3": {"Hf": 13.6, "Ni": 11.2, "As": 16.3}}, "ground_state": {"method": "r²SCAN", "program": "our DFT code", "energy_above_hull_meV_per_atom": 12, "magnetic_order": "none"}, "run_times": {"this_property": ["Our DFT code, r²SCAN single point with Bader charges (14 atoms, 450 k-points): 59 s on 4 vCPUs (AMD EPYC)."]}}